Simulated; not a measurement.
{"formula": "C5H15Cl2NPW", "space_group": "P-1", "property": "band gap", "method": {"name": "HSE06, without phonons or spin–orbit coupling, but for the values that name the coupling", "program": "dft", "known_error": ""}, "notes": ["The change that spin–orbit coupling makes to the gap is from HSE06 made self-consistent with it.", "Coordinates of k are in the reciprocal axes of the conventional cell."], "structure": {"cell": {"a": 7.284, "b": 8.831, "c": 9.176, "alpha": 105.78, "beta": 108.31, "gamma": 94.75}, "sites": [["N", "2i", 0.2021, 0.2995, 0.4907], ["H", "2i", 0.0634, 0.2843, -0.0104], ["H", "2i", 0.0804, 0.0597, 0.4373], ["H", "2i", 0.1022, 0.985, 0.8661], ["H", "2i", 0.1804, 0.4444, 0.174], ["H", "2i", 0.2038, 0.2462, 0.1701], ["H", "2i", 0.2444, 0.9512, 0.0478], ["H", "2i", 0.2523, 0.4856, 0.9], ["H", "2i", 0.2746, 0.089, 0.3663], ["H", "2i", 0.3312, 0.3719, 0.5136], ["H", "2i", 0.3016, 0.6586, 0.0717], ["H", "2i", 0.3223, 0.161, 0.7233], ["H", "2i", 0.343, 0.9453, 0.8916], ["H", "2i", 0.3809, -0.0105, 0.604], ["H", "2i", 0.4359, 0.6509, 0.9376], ["H", "2i", 0.5156, 0.1827, 0.6466], ["W", "2i", 0.0463, 0.6355, 0.5289], ["C", "2i", 0.1046, 0.3202, 0.1209], ["C", "2i", 0.2099, 0.9171, 0.9169], ["C", "2i", 0.2243, 0.1331, 0.4685], ["C", "2i", 0.2936, 0.6156, 0.9461], ["C", "2i", 0.37, 0.1153, 0.6206], ["P", "2i", 0.1121, 0.7028, 0.8249], ["Cl", "2i", 0.0823, 0.7186, 0.3093], ["Cl", "2i", 0.4043, 0.6751, 0.6309]], "relaxed_in": "r²SCAN+rVV10", "starting_structure": "a measured one from the Crystallography Open Database"}, "values": {"band_gap_eV": 3.16, "gap_type": "indirect", "valence_top_at": "zone-boundary point k = (0, 0.5, −0.5)", "conduction_bottom_at": "Γ", "least_direct_gap_eV": 3.2, "least_direct_gap_at": "Γ", "band_gap_with_spin_orbit_eV": 3.1, "least_direct_gap_with_spin_orbit_eV": 3.14}, "ground_state": {"method": "r²SCAN+rVV10", "program": "dft", "energy_above_hull_meV_per_atom": 82, "band_gap_eV": 2.33, "band_gap_with_spin_orbit_eV": 2.28, "magnetic_order": "none"}, "run_times": {"this_property": ["HSE06 single point with band energies (50 atoms, 18 k-points, bands at 6 k-points): 32 s on 32 vCPUs (Intel Xeon).", "HSE06 single point with band energies (50 atoms, 8 k-points, bands at 1 k-point): 27 s on 16 vCPUs (Intel Xeon).", "HSE06+SOC single point with band energies (50 atoms, 8 k-points, bands at 1 k-point): 1.9 min on 32 vCPUs (Intel Xeon).", "Together these used 84 vCPU-minutes."]}}